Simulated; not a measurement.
{"title": "O in place of C, by its depth in H-covered 4H-SiC(11-20)", "sort": "surface segregation", "process": "epitaxy on 4H-SiC from the vapour, or its doping, pretreatment or contamination", "equation": "O (deep) + C (shallow) → O (shallow) + C (deep)", "surface": "H-covered 4H-SiC(11-20): the unreconstructed a-plane. Each dangling bond bears H.", "series": [{"series": "surface segregation, as the dopant changes (its sublattice: C sites; crystal: 4H-SiC; face: (11-20); cover: H)", "what_changes": "the dopant", "here": "O"}, {"series": "surface segregation, as the face changes (dopant: O; its sublattice: C sites; crystal: 4H-SiC; cover: H)", "what_changes": "the face", "here": "(11-20)"}], "method": {"slab": "The slab has 8 atomic layers, and was built at the bulk's r²SCAN+rVV10 lattice constants. Its lowest layer is held, as is the underside's ending of H. The top's reconstruction and cover were chosen, and weren't tested against others. The dopant was relaxed from the lattice's sites, and from those with four neighbours in the lattice also with one bond stretched. No other form, such as an interstitial, was searched for. For this record DFT relaxed all but the 32 held atoms of the slab's 160 (Si₆₄C₆₃H₃₂O), in a periodic cell of 10.65 by 10.07 Å at 90° (1.07 nm²) that is 25 Å high. Any DFT that went into making the slab beforehand, as for its lattice constants, was done in our DFT code, another plane-wave PAW code.", "dft": "Plane-wave PAW DFT in VASP 6.6.1, with a cutoff of 500 eV, a 2×2 mesh of k-points shifted from Γ by 0.5 and 0.5 of a step, Gaussian smearing of 0.02 eV and a dipole correction. Each gas is one molecule in a box, at the same cutoff. The PAW datasets are VASP's C_GW_new, H_GW, O_GW_new and Si, whose projectors are applied in real space on slabs. Structures were converged on r²SCAN+rVV10's own forces, to 0.03 eV/Å unless a doubt says otherwise, by our optimiser, in which a learned potential only chooses the next point. Each energy is then a single point from a fresh start, with its total moment held at a whole number. Where a closed shell on a slab had orbitals that polarise easily, or a narrow gap, a start with opposed moments was tried too, and a triplet if that won, if the gap was narrow or, in r²SCAN+rVV10, if one atom had filled and empty levels close together. A molecule with a small gap was tried at other total moments. Other methods began from r²SCAN+rVV10's moments, and on a slab kept an open shell's total. The lowest state is given, and that search can miss a lower one. The values in HSE06-D3(BJ), rev-vdW-DF2 and RPBE are such single points on r²SCAN+rVV10's structures, and not those methods' own minima or saddles. RPBE has no dispersion term, so can put a state that dispersion binds, as it does a large adsorbed molecule, far too high. Short launches in RPBE start each run, seed its spins, and print the charges of r²SCAN+rVV10's orbitals, which they then hold still. Their energies and forces, of which VASP can warn, aren't used.", "search": "Each slab was relaxed by DFT from the built lattice, with no search for rebuilt forms, so a lower form may exist."}, "known_errors": ["This sort of step missed our check against measurements. Against 6 measured segregation enthalpies on Si(001) and Ge(001), r²SCAN+rVV10 was off by 0.29 eV on average (53% of their mean size), and too low in 4. On the same structures the error was 0.30 eV (53%) in HSE06-D3(BJ), 0.26 eV (47%) in rev-vdW-DF2, 0.28 eV (51%) in RPBE. Of 9 differences over 0.3 eV between those cases, r²SCAN+rVV10 had the right sign in 8, and was off by 0.39 eV (72%) on average. The references are all one laboratory's, from growth that may not have reached equilibrium, and no compound was checked. These checks, and any counts of repeated searches, are from calculations in our DFT code, another code. On our DFT code's structures for 81 cases, VASP's barriers and energies differed from that code's by a mean 0.016 eV in r²SCAN+rVV10 (1.4% of their mean size), by 0.009 eV or less in HSE06-D3(BJ) and RPBE (under 1%), and by 0.031 eV in rev-vdW-DF2 (3%). In the 38 quickest of 64 cases that were repeated whole, r²SCAN+rVV10's values differed by a median 0.013 eV (1%). But three of those searches ended with another path or site, and had values up to fourfold, or 1.5 eV, apart.", "In our DFT code, a finer k-mesh moved barriers and reaction energies by under 0.01 eV on average (under 1%), and by 0.17 eV at most.", "Segregation energies can depend more on the k-mesh than that average, where the dopant gives a carrier. A dopant can also give its carrier to the surface's own states, and its energy then needn't have levelled off by the deep reference's layer. Those tests were in our DFT code.", "Energies are electronic ones, extrapolated to no smearing, with no zero-point, thermal or entropy terms and no spin–orbit coupling. They hold for this slab and coverage, and the slab's size wasn't varied for this case."], "doubts": ["Some of these results are doubtful; see the notes after them."], "values": [{"quantity": "segregation energy to the top atomic layer, with further reactions", "definition": "The neutral slab's energy with the O atom there, less that with it in the fifth atomic layer, so it's negative where the shallower site is favoured. There is one O atom to 107 Å² of the face, so neither state is the dilute bulk's. Where a layer has several such sites, the lowest counts. In a covered site the O atom starts bonded to that site's H. It isn't that of the equation as written, since other bonds have changed too (in the state “O in the top atomic layer”, O11–Si14 and O11–Si29 parted).", "eV": {"r²SCAN+rVV10": -0.89, "HSE06-D3(BJ)": -1.07, "rev-vdW-DF2": -0.8, "RPBE": -0.95}, "agreement": "The slab's 3 methods with dispersion agree on the sign, and span 0.27 eV, or 30% of r²SCAN+rVV10's value. RPBE, without dispersion, has the same sign as r²SCAN+rVV10."}, {"quantity": "segregation energy to the second atomic layer, with further reactions", "definition": "The neutral slab's energy with the O atom there, less that with it in the fifth atomic layer, so it's negative where the shallower site is favoured. There is one O atom to 107 Å² of the face, so neither state is the dilute bulk's. Where a layer has several such sites, the lowest counts. In a covered site the O atom starts bonded to that site's H. It isn't that of the equation as written, since other bonds have changed too (in the state “O in the second atomic layer”, O23–Si25 and O23–Si41 parted).", "eV": {"r²SCAN+rVV10": -0.59, "HSE06-D3(BJ)": -0.6, "rev-vdW-DF2": -0.54, "RPBE": -0.59}, "agreement": "The slab's 3 methods with dispersion agree on the sign, and span 0.06 eV, or 10% of r²SCAN+rVV10's value. RPBE, without dispersion, has the same sign as r²SCAN+rVV10."}, {"quantity": "segregation energy to the third atomic layer", "definition": "The neutral slab's energy with the O atom there, less that with it in the fifth atomic layer, so it's negative where the shallower site is favoured. There is one O atom to 107 Å² of the face, so neither state is the dilute bulk's. Where a layer has several such sites, the lowest counts. In a covered site the O atom starts bonded to that site's H.", "eV": {"r²SCAN+rVV10": -0.15, "HSE06-D3(BJ)": -0.15, "rev-vdW-DF2": -0.14, "RPBE": -0.15}, "agreement": "The slab's 3 methods with dispersion agree on the sign, and span 0.01 eV, or 7% of r²SCAN+rVV10's value. RPBE, without dispersion, has the same sign as r²SCAN+rVV10."}, {"quantity": "segregation energy to the fourth atomic layer", "definition": "As for the value before, at this site.", "eV": {"r²SCAN+rVV10": 0.1, "HSE06-D3(BJ)": 0.14, "rev-vdW-DF2": 0.07, "RPBE": 0.05}, "agreement": "The slab's 3 methods with dispersion agree on the sign, and span 0.07 eV. RPBE, without dispersion, has the same sign as r²SCAN+rVV10."}, {"quantity": "segregation energy to the top atomic layer, with that site's H gone to the gas as ½ H₂", "definition": "The energy of the slab with a bare O atom in its top layer and of half a H₂ molecule, less that of the wholly covered slab with the O atom in the fifth atomic layer.", "eV": {"r²SCAN+rVV10": -1.48, "HSE06-D3(BJ)": -1.5, "rev-vdW-DF2": -1.43, "RPBE": -1.54}, "agreement": "The slab's 3 methods with dispersion agree on the sign, and span 0.07 eV, or 5% of r²SCAN+rVV10's value. RPBE, without dispersion, has the same sign as r²SCAN+rVV10."}], "notes": ["HSE06-D3(BJ)'s values, and any that build on them, are less sure for the state “O in the top atomic layer, without that site's H”, where r²SCAN+rVV10's gap is under 0.3 eV, since exact exchange on so few k-points can open a false gap.", "HSE06-D3(BJ)'s exact exchange is on VASP's coarser grid (PRECFOCK = Fast). "], "states": {"about": "All of these are r²SCAN+rVV10's, unless a key names another method. An atom's number is its place in the cell, and a bonded neighbour is any atom within about 1.3 times the sum of the covalent radii, which at a saddle can be a mere contact. An atom's moment is that within its Voronoi cell. A slab's gap and edges are those of the whole thin slab at its k-points, surface states and underside included, so they aren't the material's own. Those points omit Γ, so they can overstate even the slab's gap, and serve only to compare states. Where a molecule has no bound empty level, its LUMO is a state of its box. The dipole is the whole cell's, and is positive where its positive end is on top. Bader's charges are from VASP's smooth valence density, in basins that critic2 found, and in tests lay up to 0.23 e from those of our DFT code (about 6% of Si's, and 10% of H's). ", "each": [{"state": "O in the top atomic layer", "formula": "Si₆₄C₆₃H₃₂O", "forms_relaxed_by_dft": 2, "bonded_neighbours_Å": {"O11": "H153 0.96, Si9 1.67"}, "bader_charges_e": {"O11": -1.46}, "gap_eV": {"r²SCAN+rVV10": 3.42, "HSE06-D3(BJ)": 3.99}, "band_edges_from_the_vacuum_eV": {"r²SCAN+rVV10": {"highest_filled": -5.25, "lowest_empty": -1.84}, "HSE06-D3(BJ)": {"highest_filled": -5.62, "lowest_empty": -1.64}}, "dipole_e_Å": 0.12, "positions_Å": "Si9 4.34 4.71 18.16; O11 3.78 6.05 18.97; H153 3.36 5.82 19.80"}, {"state": "O in the second atomic layer", "formula": "Si₆₄C₆₃H₃₂O", "forms_relaxed_by_dft": 4, "bonded_neighbours_Å": {"O23": "Si9 1.65, Si21 1.68"}, "bader_charges_e": {"O23": -1.67}, "gap_eV": {"r²SCAN+rVV10": 2.85, "HSE06-D3(BJ)": 3.4}, "band_edges_from_the_vacuum_eV": {"r²SCAN+rVV10": {"highest_filled": -4.91, "lowest_empty": -2.06}, "HSE06-D3(BJ)": {"highest_filled": -5.23, "lowest_empty": -1.83}}, "dipole_e_Å": 0.01, "positions_Å": "Si9 4.69 4.96 18.31; Si21 3.66 2.40 16.67; O23 3.84 3.93 17.37"}, {"state": "O in the third atomic layer", "formula": "Si₆₄C₆₃H₃₂O", "forms_relaxed_by_dft": 4, "bonded_neighbours_Å": {"O40": "Si26 1.67, Si38 1.68"}, "bader_charges_e": {"O40": -1.67}, "gap_eV": {"r²SCAN+rVV10": 2.46, "HSE06-D3(BJ)": 2.97}, "band_edges_from_the_vacuum_eV": {"r²SCAN+rVV10": {"highest_filled": -4.39, "lowest_empty": -1.93}, "HSE06-D3(BJ)": {"highest_filled": -4.68, "lowest_empty": -1.71}}, "dipole_e_Å": 0.06, "positions_Å": "Si26 7.26 4.91 16.66; Si38 6.32 2.35 15.05; O40 6.54 3.95 15.49"}, {"state": "O in the fourth atomic layer", "formula": "Si₆₄C₆₃H₃₂O", "forms_relaxed_by_dft": 4, "bonded_neighbours_Å": {"O59": "Si57 1.72, Si77 1.74, Si61 2.00"}, "bader_charges_e": {"O59": -1.71}, "gap_eV": {"r²SCAN+rVV10": 1.91, "HSE06-D3(BJ)": 2.39}, "band_edges_from_the_vacuum_eV": {"r²SCAN+rVV10": {"highest_filled": -4.07, "lowest_empty": -2.15}, "HSE06-D3(BJ)": {"highest_filled": -4.33, "lowest_empty": -1.94}}, "dipole_e_Å": -0.11, "positions_Å": "Si57 1.79 4.94 13.27; O59 1.87 6.59 12.77; Si61 3.42 7.60 13.51; Si77 0.87 7.50 11.68"}, {"state": "O in the fifth atomic layer", "formula": "Si₆₄C₆₃H₃₂O", "forms_relaxed_by_dft": 4, "bonded_neighbours_Å": {"O72": "Si90 1.67, Si70 1.68"}, "bader_charges_e": {"O72": -1.67}, "gap_eV": {"r²SCAN+rVV10": 2.28, "HSE06-D3(BJ)": 2.78}, "band_edges_from_the_vacuum_eV": {"r²SCAN+rVV10": {"highest_filled": -4.31, "lowest_empty": -2.03}, "HSE06-D3(BJ)": {"highest_filled": -4.59, "lowest_empty": -1.81}}, "dipole_e_Å": -0.04, "positions_Å": "Si70 6.25 2.39 11.71; O72 6.49 4.01 11.35; Si90 7.17 4.97 10.16"}, {"state": "O in the top atomic layer, without that site's H", "formula": "Si₆₄C₆₃H₃₁O", "forms_relaxed_by_dft": 1, "bonded_neighbours_Å": {"O8": "Si6 1.80, Si9 1.82, Si26 1.85"}, "bader_charges_e": {"O8": -1.71}, "moments_muB": {"cell": 1.0, "Si26": 0.11}, "gap_eV": {"r²SCAN+rVV10": 0.25, "HSE06-D3(BJ)": 0.47}, "band_edges_from_the_vacuum_eV": {"r²SCAN+rVV10": {"highest_filled": -2.24, "lowest_empty": -1.99}, "HSE06-D3(BJ)": {"highest_filled": -2.23, "lowest_empty": -1.76}}, "dipole_e_Å": 0.14, "positions_Å": "Si6 6.22 2.57 17.89; O8 6.15 4.36 17.70; Si9 4.47 5.03 17.89; Si26 7.15 5.07 16.31"}, {"state": "H₂ in the gas", "formula": "H₂", "bonded_neighbours_Å": {"H1": "H2 0.74"}, "bader_charges_e": {"H1": 0.0}, "homo_lumo_gap_eV": {"r²SCAN+rVV10": 10.86, "HSE06-D3(BJ)": 11.46}}]}, "notes_on_the_results": {"doubts": ["As DFT relaxed the state “O in the top atomic layer”, O11–Si14 and O11–Si29 parted.", "As DFT relaxed the state “O in the second atomic layer”, O23–Si25 and O23–Si41 parted.", "As DFT relaxed the state “O in the fourth atomic layer”, Si45–O59 parted.", "The slab is bonded otherwise in the state “O in the top atomic layer” than in “O in the fifth atomic layer” (O11–Si14 and O11–Si29 parted), so the energy between them includes that rebuilding.", "The slab is bonded otherwise in the state “O in the second atomic layer” than in “O in the fifth atomic layer” (O23–Si25 and O23–Si41 parted), so the energy between them includes that rebuilding.", "The slab is bonded otherwise in the state “O in the fourth atomic layer” than in “O in the fifth atomic layer” (Si45–O59 parted), so the energy between them includes that rebuilding.", "In the state “O in the third atomic layer”, O40–Si41 has opened to 2.42 Å and O40–Si58 has opened to 2.48 Å, so the dopant doesn't have all of that site's bonds.", "In the state “O in the fifth atomic layer”, Si58–O72 has opened to 2.37 Å and O72–Si73 has opened to 2.42 Å, so the dopant doesn't have all of that site's bonds."]}, "run_times": ["r²SCAN+rVV10 relaxation in VASP, with the learned potential PET-MAD choosing the steps, 19 runs (159 to 160 atoms): 801 to 5,120 s each on 32 vCPUs (AMD EPYC, Intel Xeon).", "r²SCAN+rVV10 single point in VASP, after a rough start in RPBE, 19 runs (159 to 160 atoms): 235 to 601 s each on 32 vCPUs (AMD EPYC, Intel Xeon).", "r²SCAN+rVV10 relaxation of a molecule in VASP, with the learned potential PET-MAD choosing the steps (2 atoms): 67 s on 8 vCPUs (AMD EPYC).", "r²SCAN+rVV10 single point of a molecule in VASP, after a rough start in RPBE (2 atoms): 107 s on 8 vCPUs (Intel Xeon).", "rev-vdW-DF2 single point in VASP, after a rough start in RPBE, 5 runs (160 atoms): 307 to 597 s each on 16 vCPUs (AMD EPYC).", "RPBE single point in VASP, after a rough start in RPBE, 5 runs (160 atoms): 227 to 456 s each on 16 vCPUs (AMD EPYC).", "HSE06-D3(BJ) single point in VASP, after a rough start in RPBE, 6 runs (159 to 160 atoms): 2,746 to 6,044 s each on 32 vCPUs (AMD EPYC, Intel Xeon).", "rev-vdW-DF2 single point in VASP, after a rough start in RPBE (159 atoms): 455 s on 32 vCPUs (Intel Xeon).", "RPBE single point in VASP, after a rough start in RPBE (159 atoms): 429 s on 32 vCPUs (AMD EPYC).", "rev-vdW-DF2 single point of a molecule in VASP, after a rough start in RPBE (2 atoms): 34 s on 8 vCPUs (AMD EPYC).", "RPBE single point of a molecule in VASP, after a rough start in RPBE (2 atoms): 19 s on 8 vCPUs (AMD EPYC).", "HSE06-D3(BJ) single point of a molecule in VASP, after a rough start in RPBE (2 atoms): 26 s on 8 vCPUs (AMD EPYC)."]}